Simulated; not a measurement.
{"formula": "SrGeF", "space_group": "R-3m", "property": "spin–orbit splittings at the band edges", "method": {"name": "r²SCAN with spin–orbit coupling", "program": "dft", "known_error": "In our tests on 11 semiconductors with no atom heavier than tellurium, r²SCAN's split-off energies were typically 5% under the measured ones (in Carrier and Wei, arXiv:cond-mat/0403409), while its gaps are usually too narrow, and its spin splittings have had only one test against measurement (Sakano et al., arXiv:1205.3005)."}, "notes": ["The bands, and so the gap, were made self-consistent with spin–orbit coupling, with no atom moved.", "The crystal has an inversion, which with time reversal keeps every level twofold, so no band's spins are split.", "Coordinates of k are in the reciprocal axes of the conventional cell."], "structure": {"cell": {"a": 4.085, "c": 25.956}, "sites": [["Sr", "6c", 0, 0, 0.1017], ["Ge", "6c", 0, 0, 0.3528], ["F", "6c", 0, 0, 0.1978]], "relaxed_in": "r²SCAN", "starting_structure": "a calculated one from the Alexandria database"}, "values": {"r²SCAN_gap_without_the_coupling_eV": 0.73, "r²SCAN_gap_with_the_coupling_eV": 0.73, "valence_top_at": "zone-boundary point k = (0, 0, 1.5)", "conduction_bottom_at": "zone-boundary point k = (0, 0, 1.5)", "valence_spin_splitting_meV": 0, "valence_spin_splitting_coefficient_α_eV_Å": 0, "conduction_spin_splitting_meV": 0, "conduction_spin_splitting_coefficient_α_eV_Å": 0}, "ground_state": {"method": "r²SCAN", "program": "dft", "energy_above_hull_meV_per_atom": 32, "magnetic_order": "none"}, "notes_on_the_results": {"notes": ["Without the coupling, neither edge is a threefold level that lies clear of the other bands, so no split-off energy is given.", "The remaining notes are on the crystal's structure and ground state.", "At its size, the gap in r²SCAN is typically 20 to 40% too narrow, by our tests, and can be under half the real one."]}, "run_times": {"this_property": ["r²SCAN+SOC single point with band energies (6 atoms, 196 k-points, with a search for the band edges over many further k-points): 8 s on 16 vCPUs (AMD EPYC)."]}}